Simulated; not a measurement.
{"formula": "AgAuS4", "space_group": "P2/c", "property": "surface energy and band edges", "of": {"face": "(1 1 0)", "termination": "S, with S at 0.67 Å beneath it as cut"}, "method": {"name": "r²SCAN on a slab, with HSE06 for the band edges that are marked so", "program": "dft", "known_error": "In our tests on ten faces, ionisation energies were on average 0.4 eV off in HSE06 and 0.8 in r²SCAN, and up to 1.1 and 1.7 too low (MgO), and seven faces' affinities 0.3 and 0.4 eV off on average, and up to 0.9 and 1.2; the surface energy is untested."}, "notes": ["The cut isn't flat, but goes round some atoms.", "The slab is bare and stoichiometric. A learned potential (PET-OMat) chose its cut and starting positions, from which r²SCAN relaxed it, with its middle held. A reconstruction may have been missed.", "The values leave out spin–orbit coupling.", "The remaining notes are on the crystal's structure and ground state.", "r²SCAN puts Cu's and Ag's filled d levels too high, so such a compound's gap is typically 0.6 to 1.1 eV too narrow, and can close."], "structure": {"cell": {"a": 8.051, "b": 4.242, "c": 8.661, "beta": 121.95}, "sites": [["Ag", "2e", 0, 0.0151, 0.25], ["Au", "2b", 0.5, 0.5, 0], ["S", "4g", 0.2184, 0.4264, 0.2014], ["S", "4g", 0.2973, 0.1612, 0.0512]], "relaxed_in": "r²SCAN", "starting_structure": "a calculated one from the Open Quantum Materials Database", "slab": {"atoms": 60, "thickness_A": 18.0, "surface_cell": {"a": 8.66, "b": 9.1, "gamma": 62.1}}}, "values": {"surface_energy_J_per_m2": 0.23, "ionisation_energy_eV": 5.51, "electron_affinity_eV": 4.99, "ionisation_energy_hse06_eV": 5.89, "electron_affinity_hse06_eV": 4.87, "gap_at_face_eV": 0.51, "tensile_surface_stress_averaged_over_directions_N_per_m": 0.1, "outer_atoms_move_out_from_slab_middle_A": {"S": 0.0}}, "ground_state": {"method": "r²SCAN", "program": "dft", "energy_above_hull_meV_per_atom": 14, "magnetic_order": "none"}, "notes_on_the_results": {"notes": ["The cut breaks 5.7 Ag–S (2.55 to 2.66 Å) bonds per nm², besides 2.9 Ag–S (3.21 Å) contacts, for the two new faces together."]}, "run_times": {"this_property": ["The learned potential PET-OMat, first guess at the structure, which DFT may not use (12 atoms): 15 s on 4 vCPUs (AMD EPYC).", "The learned potential PET-OMat, screening and relaxations of candidate slabs, 3 runs (at most 128 atoms): from 69 s (1 face) to 6.4 min (14 faces) on 16 vCPUs (AMD EPYC), summing to 9.9 min.", "r²SCAN relaxation in a fixed cell, 9 runs (cell with vacuum): from 15 s (36 atoms, 9 k-points, 5 steps) to 2.9 min (72 atoms, 18 k-points, 8 steps) on 16 vCPUs, summing to 7.6 min.", "r²SCAN single point, 10 runs: from 9 s (48 atoms, 5 k-points, cell with vacuum) to 2.0 min (72 atoms, 39 k-points, cell with vacuum) on 16 vCPUs, summing to 6.3 min.", "r²SCAN single point, 5 runs: from 16 s (12 atoms, 128 k-points) to 24 s (36 atoms, 4 k-points, cell with vacuum) on 4 vCPUs (AMD EPYC), summing to 1.8 min.", "r²SCAN single point with band energies, 4 runs (cell with vacuum): from 60 s (60 atoms, 16 k-points, bands at 20 k-points) to 2.0 min (72 atoms, 39 k-points, bands at 15 k-points) on 16 vCPUs (AMD EPYC), summing to 5.5 min.", "r²SCAN single point with band energies, 2 runs (12 atoms, bands at 1 k-point): 11 s (80 k-points) and 13 s (64 k-points) on 4 vCPUs (AMD EPYC).", "HSE06 single point with band energies (12 atoms, 64 k-points, bands at 6 k-points): 27 s on 16 vCPUs (AMD EPYC).", "HSE06 single point, 4 runs (cell with vacuum): from 47 s (36 atoms, 4 k-points) to 1.8 min (48 atoms, 5 k-points) on 16 vCPUs, summing to 4.7 min.", "Together these used 9.3 vCPU-hours.", "These runs were for 4 cuts of its faces together."]}}